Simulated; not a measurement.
{"formula": "Sc6NiZn5", "space_group": "Cmmm", "property": "plasma frequency and Fermi velocity", "method": {"name": "r²SCAN", "program": "The DFT code and BoltzTraP2 26.3.1", "known_error": "In our tests on 28 metals, its plasma frequencies missed the measured ones by 13% in the median and were mostly too high, most of all in the magnets Fe and FeSn, at 1.7 and 2.6 times the measured."}, "notes": ["BoltzTraP2 interpolated the bands from 7756 irreducible k-points. The sums over the Fermi surface are at 300 K, without spin–orbit coupling. The plasma frequency is Drude's, unscreened. All electrons are taken to have one mean free path λ, which isn't calculated. Correlations that make electrons heavier are left out."], "values": {"plasma_frequency_eV": 3.86, "rms_fermi_velocity_1e5_m_per_s": 3.98, "resistivity_times_mean_free_path_1e-16_ohm_m2": 13.7, "lowest_plasma_frequency_eV": 3.09, "highest_plasma_frequency_eV": 4.51, "resistivity_times_mean_free_path_along_best_axis_1e-16_ohm_m2": 10.1, "resistivity_times_mean_free_path_along_worst_axis_1e-16_ohm_m2": 20.7}, "structure": {"cell": {"a": 4.666, "b": 13.962, "c": 6.614}, "sites": [["Sc", "4k", 0, 0, 0.2401], ["Sc", "8n", 0, 0.3381, 0.2444], ["Ni", "2b", 0.5, 0, 0], ["Zn", "2c", 0.5, 0, 0.5], ["Zn", "4i", 0, 0.171, 0], ["Zn", "4j", 0, 0.169, 0.5]], "relaxed_in": "r²SCAN", "starting_structure": "a calculated one from the Alexandria database"}, "ground_state": {"method": "r²SCAN", "program": "dft", "energy_above_hull_meV_per_atom": 6, "magnetic_order": "none"}, "notes_on_the_results": {"notes": ["The plasma frequency is 4.51 eV along a, 3.85 along b and 3.09 along c, with a root mean square of 3.86. On their own k-mesh, these sums have 0.65 states per eV and atom at the Fermi level.", "The resistivity times λ is 10.1 × 10⁻¹⁶ Ω m² along a, 14.0 along b and 20.7 along c, with a harmonic mean of 13.7."]}, "run_times": {"this_property": ["r²SCAN single point with band energies, 16 runs (12 atoms, 192 k-points): from 7 s (bands at 171 k-points) to 49 s (bands at 1,551 k-points) on 16 vCPUs (AMD EPYC), summing to 8.1 min.", "BoltzTraP2, band interpolation and Boltzmann transport, 5 runs (12 atoms, 8 bands): from 4 s (72 irreducible k-points) to 81 s (2,940 irreducible k-points) on 4 vCPUs (AMD EPYC), summing to 1.8 min.", "BoltzTraP2, band interpolation and Boltzmann transport (12 atoms, 8 bands, 7,756 irreducible k-points): 3.4 min on 32 vCPUs (AMD EPYC).", "Together these used 4.1 vCPU-hours."]}}